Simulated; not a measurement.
{"formula": "Li2CeBr6", "space_group": "P-31m", "property": "band gap under pressure", "method": {"name": "r²SCAN+rVV10, from cells of slightly less and more volume with the shape and atoms relaxed, at 0 K", "program": "dft", "known_error": "In our tests of r²SCAN on nine mostly stiff crystals without moments, the gap's dE/d ln V was on average 1.0 eV from the measured one and its dE/dP 7 meV per GPa, though a soft crystal's error per GPa can be many times that."}, "notes": ["Its molecules, chains or layers are only weakly bound to one another, so the modulus, and any slope per GPa, is rough.", "The remaining notes are on the crystal's structure and ground state.", "r²SCAN leaves the 4f electron of trivalent Ce at the Fermi level, which can make an insulator a metal. A partly filled 4f shell has several states in r²SCAN, and a calculation can end in one that is up to 0.1 eV per atom above the lowest.", "The gap of a halide in r²SCAN+rVV10 is typically 25 to 35% too narrow, by our tests."], "caution": "Some of these results are doubtful; see the notes after them.", "values": {"gap_slope_with_pressure_meV_per_GPa": -1.3, "gap_slope_with_log_volume_eV": 0.02, "least_direct_gap_slope_with_log_volume_eV": -0.01, "hydrostatic_bulk_modulus_GPa": 15.4}, "structure": {"cell": {"a": 6.838, "c": 6.28}, "sites": [["Li", "2c", "1/3", "2/3", 0], ["Ce", "1a", 0, 0, 0], ["Br", "6k", 0.3385, 0, 0.2464]], "relaxed_in": "r²SCAN+rVV10", "starting_structure": "a calculated one, made by putting other elements into a structure from the Materials Project or the Crystallography Open Database and relaxing it with the learned potential PET-OMat"}, "ground_state": {"method": "r²SCAN+rVV10", "program": "dft", "energy_above_hull_meV_per_atom": 0, "band_gap_eV": 1.45, "magnetic_order": "none"}, "notes_on_the_results": {"notes": ["With 2% less and more volume (steps of 0.02 in ln V), and the shape and atoms relaxed, the pressure changes by +0.33 and −0.28 GPa, which is a bulk modulus of 15.4 GPa. Each 1% of volume changes a by 0.24% and c by 0.53%.", "The r²SCAN+rVV10 gap changes by 0 meV when squeezed and by +1 meV when stretched, so dE/d ln V is 0.02 eV and dE/dP is −1.3 meV per GPa.", "The least direct gap changes by +1 meV when squeezed and by 0 meV when stretched, so its dE/d ln V is −0.01 eV and its dE/dP is 0.5 meV per GPa.", "A slope of under 1 eV in the volume is within the method's error, so even its sign is unsure.", "The remaining notes are on the crystal's structure and ground state.", "Its Ce comes out tetravalent, with no moment, which is doubtful in a compound without N, O, F or Cl: in our tests Ce was trivalent in all 30 such compounds that had a gap and a measured structure, though most of their formulas ask for that. So the real crystal, if it exists, may have moments on Ce, and then a narrower gap or none, whatever the method's usual error."]}, "run_times": {"this_property": ["r²SCAN+rVV10 relaxation in a fixed cell, 5 runs (9 atoms, 150 k-points): from 6 s (1 step) to 12 s (3 steps) on 16 vCPUs (Intel Xeon), summing to 44 s.", "r²SCAN+rVV10 single point with band energies, 3 runs (9 atoms, 4×4×4 k-mesh): from 8 s to 10 s (both of those: bands at 20 k-points) on 4 vCPUs (Intel Xeon), summing to 27 s.", "Together these used 14 vCPU-minutes."]}}